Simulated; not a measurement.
{"formula": "ScRh3", "space_group": "Pm-3m", "property": "relaxed structure and ground state", "method": {"name": "r²SCANh", "program": "dft", "in_general": "The crystal is relaxed with density functional theory in a plane-wave PAW code, using r²SCANh, a hybrid of r²SCAN with a tenth of exact exchange, with spin. DFT starts from a learned potential's guess (PET-MAD or PET-OMat) where that lies near the starting structure, and from the starting structure too where the guess goes far. A few collinear magnetic orders are tried wherever a moment survives, and the relaxation keeps the starting symmetry unless such an order lowers it. All this is at 0 K, for perfectly ordered crystals, without zero-point energy, spin–orbit coupling, a Hubbard U or long-range dispersion forces. Here r²SCAN relaxes each crystal first and searches its magnetic orders. r²SCANh then relaxes it again on a coarser k-mesh, and its energy is corrected to the usual mesh by the change that r²SCAN shows between the two. That leaves an error of about 2 meV per atom in an insulator, and up to 20 in a metal. Where both functionals give a crystal no moments and a gap of over 0.15 eV, and r²SCAN shows that the coarser mesh displaces its structure, that is corrected in the same way."}, "notes": ["r²SCANh began from r²SCAN's result, and ran on a coarser k-mesh. Its energy is corrected to the usual mesh by the change that r²SCAN shows between the two, which in a metal leaves it uncertain by 5 to 20 meV per atom."], "values": {"volume_Å3_per_atom": 14.64, "density_g_per_cm3": 10.03, "formation_energy_eV_per_atom": -0.717, "band_gap_eV": 0.0, "magnetic_order": "none"}, "structure": {"cell": {"a": 3.883}, "sites": [["Sc", "1a", 0, 0, 0], ["Rh", "3c", 0, 0.5, 0.5]], "relaxed_in": "r²SCANh", "starting_structure": "a measured one from the Crystallography Open Database", "before_relaxation": {"space_group": "Pm-3m", "cell": {"a": 3.9}, "sites": [["Sc", "1a", 0, 0, 0], ["Rh", "3c", 0, 0.5, 0.5]]}}, "measured": ["Measured at an unlisted temperature: a = 3.900 Å (Dwight et al., Acta Crystallographica 14, 75, 1961; COD 2310176). The relaxed volume is 1.3% smaller."], "notes_on_the_results": {"notes": ["Relaxed ScRh₃: space group Pm-3m, 4 atoms in the primitive cell, 14.64 Å³ per atom, 10.03 g/cm³", "Neighbours: Sc has 12 Rh at 2.75 Å [cuboctahedron]. Rh has 4 Sc at 2.75 Å and 8 Rh at 2.75 Å [cuboctahedron]. The shortest Sc–Sc distance is 3.88 Å.", "Formation energy: −0.717 eV per atom, from hcp Sc (space group P6_3/mmc, ferromagnetic in the lowest state that our search found in r²SCANh, unlike the real metal; the moments lower it by about 75 meV per atom) and fcc Rh (space group Fm-3m).", "Magnetism: no moments. No lower state with moments came from a search in r²SCAN, or from a start with high spins in r²SCANh.", "r²SCAN had relaxed the crystal to 14.78 Å³ per atom.", "Band gap (r²SCANh): none, so it is a metal."]}, "run_times": {"this_calculation": ["r²SCAN single point, 18 runs: from 6 s (4 atoms, 9×9×9 k-mesh, light settings) to 58 s (8 atoms, 432 k-points, spin-polarised, light settings) on 4 vCPUs (Intel Xeon), summing to 4.7 min.", "r²SCAN relaxation, 2 runs (4 atoms): 9 s (686 k-points, 5 steps) and 29 s (3,456 k-points, 4 steps) on 4 vCPUs (Intel Xeon).", "r²SCANh single point, 3 runs (4 atoms, 500 k-points): from 13 s to 2.0 min (spin-polarised) on 16 vCPUs, summing to 3.0 min.", "r²SCANh relaxation (4 atoms, 500 k-points, 4 steps): 93 s on 16 vCPUs (Intel Xeon).", "Together these used 95 vCPU-minutes."]}}